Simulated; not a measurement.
{"formula": "MgCd2TeO6", "space_group": "P2_1/c", "property": "spin–orbit splittings at the band edges", "method": {"name": "r²SCAN with spin–orbit coupling", "program": "dft", "known_error": "In our tests on 11 semiconductors with no atom heavier than tellurium, r²SCAN's split-off energies were typically 5% under the measured ones (in Carrier and Wei, arXiv:cond-mat/0403409), while its gaps are usually too narrow, and its spin splittings have had only one test against measurement (Sakano et al., arXiv:1205.3005)."}, "notes": ["The bands, and so the gap, were made self-consistent with spin–orbit coupling, with no atom moved.", "The crystal has an inversion, which with time reversal keeps every level twofold, so no band's spins are split.", "The remaining notes are on the crystal's structure and ground state.", "The gap of an oxide of Zn, Cd, In or tetravalent Sn in r²SCAN is often half the real one."], "structure": {"cell": {"a": 5.383, "b": 5.5, "c": 9.427, "beta": 124.62}, "sites": [["Mg", "2a", 0, 0, 0], ["Cd", "4e", 0.2347, 0.0443, 0.7473], ["Te", "2d", 0.5, 0, 0.5], ["O", "4e", 0.1609, 0.1948, 0.4492], ["O", "4e", 0.2524, 0.7137, 0.4402], ["O", "4e", 0.367, 0.0424, 0.2624]], "relaxed_in": "r²SCAN", "starting_structure": "a calculated one from the Alexandria database"}, "values": {"r²SCAN_gap_without_the_coupling_eV": 2.33, "r²SCAN_gap_with_the_coupling_eV": 2.33, "valence_top_at": "Γ", "conduction_bottom_at": "Γ", "valence_spin_splitting_meV": 0, "valence_spin_splitting_coefficient_α_eV_Å": 0, "conduction_spin_splitting_meV": 0, "conduction_spin_splitting_coefficient_α_eV_Å": 0}, "ground_state": {"method": "r²SCAN", "program": "dft", "energy_above_hull_meV_per_atom": 0, "magnetic_order": "none"}, "notes_on_the_results": {"notes": ["Without the coupling, neither edge is a threefold level that lies clear of the other bands, so no split-off energy is given."]}, "run_times": {"this_property": ["r²SCAN+SOC single point with band energies (20 atoms, 36 k-points, with a search for the band edges over many further k-points): 26 s on 16 vCPUs (Intel Xeon)."]}}